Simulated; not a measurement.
{"formula": "Ba2PaVO6", "space_group": "Fm-3m", "property": "orbital make-up of the electronic states", "method": {"name": "r²SCAN, with Löwdin's projections of the states", "program": "our DFT code", "known_error": "In our tests on 61 crystals, our DFT code and VASP agreed within 0.05 eV on a centre and 1 point on a share nine times in ten, but another choice of orbitals often changes a share by 10 to 60% of itself, and typically moves a centre by 0.1 eV, or by 0.3 for an early metal's d and 0.7 for a metal's p."}, "notes": ["Our DFT code projects the states on free atoms' orbitals, made orthogonal by Löwdin's method, and our own script averages over energy, so counts and shares are approximate.", "A shell's centre is the mean energy of the middle 80% of its filled states, over all its element's atoms, and its marks are the means around their 10% and 90% points. Its count includes its share of the bonds, so a formally empty shell has one too.", "What a shell has below the lowest energy that is counted, as in the 2s bands of N, O and F, is left out, so its count can be short.", "Energies are from the valence-band top, and states are counted down to −12 eV, or −17 for Ba 5p. A shell may have gaps between its marks, so its centre is a mean and needn't be a level. Weight in a distant band can pull a mark far out, and the centre too.", "In reality the 5f states of Pa are much changed by spin–orbit coupling and by correlation, which are left out, so their figures are only a rough guide.", "The shares of the highest filled and the lowest empty state are means over any states that are degenerate with them. Those within 0.3 eV can differ, since a flatter band nearby can outweigh that state.", "The rest of the states lies in shells that aren't named, such as most elements' outer s, or in no orbital, as between the atoms. Most metals' empty p shells aren't projected on, so their neighbours' counts and shares take in part of that weight.", "The empty d shell of Ba is projected on for the shares, and not for the counts.", "The d shells of Ba and Pa are wide enough to take in part of the neighbours' states, so their weight in the filled states can be too high.", "These states are calculated without spin–orbit coupling, which would split Ba 5p.", "The remaining notes are on the crystal's structure and ground state.", "Few compounds of Pa have been made, so a missing competing phase is likelier than usual.", "r²SCAN can choose the wrong magnetic order, or give one to a crystal that really has none."], "caution": "The crystal's structure or ground state is in some doubt; see the notes after the results.", "structure": {"cell": {"a": 8.406}, "sites": [["Ba", "8c", 0.25, 0.25, 0.25], ["Pa", "4a", 0, 0, 0], ["V", "4b", 0.5, 0.5, 0.5], ["O", "24e", 0.2584, 0, 0]], "relaxed_in": "r²SCAN", "starting_structure": "a calculated one from the Alexandria database"}, "values": {"filled_shells": {"Ba 5p": {"electrons_per_atom": 5.9, "centre_eV": -13.02, "lower_mark_eV": -13.3, "upper_mark_eV": -12.2}, "Pa 6d": {"electrons_per_atom": 1.7, "centre_eV": -4.88, "lower_mark_eV": -5.8, "upper_mark_eV": -3.6}, "Pa 5f": {"electrons_per_atom": 1.6, "centre_eV": -3.81, "lower_mark_eV": -4.8, "upper_mark_eV": -2.3}, "V 3d": {"electrons_per_atom": 3.1, "centre_eV": -2.2, "lower_mark_eV": -5.4, "upper_mark_eV": 0.0}, "O 2p": {"electrons_per_atom": 4.9, "centre_eV": -4.01, "lower_mark_eV": -5.5, "upper_mark_eV": -2.6}}, "shares_within_0.3_eV_of_the_valence_band_top_percent": {"V 3d": 79, "O 2p": 12, "Pa 5f": 4, "Pa 6d": 2, "Ba 5d": 2, "the rest": 1}, "shares_within_0.3_eV_of_the_conduction_band_bottom_percent": {"V 3d": 77, "Pa 5f": 8, "Pa 6d": 6, "O 2p": 5, "Ba 5d": 3, "the rest": 1}, "shares_of_the_highest_filled_state_percent": {"V 3d": 78, "O 2p": 12, "Pa 5f": 6, "Ba 5d": 2, "the rest": 2}, "shares_of_the_lowest_empty_state_percent": {"V 3d": 82, "Pa 6d": 12, "Ba 5d": 3, "O 2p": 2, "the rest": 1}}, "ground_state": {"method": "r²SCAN", "program": "our DFT code", "energy_above_hull_meV_per_atom": 0, "magnetic_order": "antiferromagnetic"}, "notes_on_the_results": {"notes": ["The highest energy at which Ba 5p holds most of the states is −12.81 eV, and the next band begins 6.40 eV above that.", "The remaining notes are on the crystal's structure and ground state.", "In its magnetic order, a distortion strains the crystal by up to 0.9% and shifts atoms by up to 0.04 Å, which is averaged out in the structure that is given.", "Without a U, the gap in r²SCAN of a compound with moments on an open d shell can be several times too narrow."]}, "run_times": {"this_property": ["Our DFT code, r²SCAN single point with density of states, 2 runs (20 atoms, 100 k-points, 700-point k-mesh for the density of states, spin-polarised): 79 to 85 s each on 16 vCPUs (Intel Xeon).", "Of these, the runs added for the analysis of the shells (methods run: r²SCAN) used 21 vCPU-minutes.", "Of these, the runs added for the analysis of the band edges (methods run: r²SCAN) used 23 vCPU-minutes.", "A calculation may also rest on runs that weren't added for it."]}}